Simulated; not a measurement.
{"formula": "Mn3P2", "space_group": "P-4m2", "property": "relaxed structure and formation energy", "method": {"name": "r²SCAN", "program": "dft", "known_error": "On magnetic metals in our tests, it missed measured formation enthalpies by 0.08 eV per atom and volumes by 2% on average. Its competing phases and elements may have used any of our builds. Put on one zero, their energies agreed within 0.13 meV per atom in nine of ten, but about one magnetic run in fifty ended in another state."}, "notes": ["A learned potential took the relaxation's first steps, and DFT finished it. No distortion of lower symmetry was looked for, except any that an order of spins or orbitals brings, so the crystal may be unstable against one.", "The hull is built from a list of measured and predicted phases of these elements, in the same method. Most of those were relaxed by a learned potential and then loosely by DFT, which in a few left the potential's cell as it was.", "In our tests the cohesive energies of 22 transition metals missed by 0.4 eV per atom on average, and a compound carries its elements' errors in proportion.", "The states at the Fermi level are averaged over about 0.1 eV.", "A label such as Mn1 counts that element's sites, in the structure's order.", "The formation energy is relative to antiferromagnetic δ-Mn (lower in r²SCAN than its usual form) and black P (measured enthalpies usually start from red P or else from white P, which lies higher).", "r²SCAN can give a metal moments that are too large, or that the real one lacks, and can choose the wrong order.", "r²SCAN's large moments on Mn made several metals' volumes over 5% too large in our tests."], "structure": {"cell": {"a": 3.477, "c": 6.208}, "sites": [["Mn", "1a", 0, 0, 0], ["Mn", "2g", 0, 0.5, 0.3489], ["P", "2g", 0, 0.5, 0.7358]], "relaxed_in": "r²SCAN", "before_relaxation": {"source": "a calculated one from the Alexandria database", "space_group": "P-4m2", "cell": {"a": 3.214, "c": 6.206}, "sites": [["Mn", "1a", 0, 0, 0], ["Mn", "2g", 0, 0.5, 0.3701], ["P", "2g", 0, 0.5, 0.7473]]}}, "values": {"formation_energy_eV_per_atom": -0.585, "energy_above_hull_meV_per_atom": 0, "cohesive_energy_eV_per_atom": 3.88, "band_gap_eV": 0.0, "states_at_fermi_level_per_eV_per_atom": 0.21, "unenhanced_sommerfeld_coefficient_mJ_per_K2_per_mol_of_atoms": 0.49, "density_g_per_cm3": 5.02, "volume_Å3_per_atom": 15.01, "magnetic_order": "antiferromagnetic", "kind_of_order_is_decided_in_this_method": true, "net_moment_μB_per_formula_unit": 0.0, "dimensions_of_bonding": 3, "is_polar": false, "nearest_neighbours_Å": {"Mn–P": 2.39}, "neighbours": {"Mn1": "4 P at 2.39 Å and 4 Mn at 2.78 Å [MnP₄ tetrahedron, angles 93 to 118°]", "Mn2": "5 P (1 at 2.40 and 4 at 2.51 Å) and 2 Mn at 2.78 Å", "P": "7 Mn (2 at 2.39, 1 at 2.40 and 4 at 2.51 Å)"}, "lowest_mixture_of_other_formulas": [{"formula": "Mn2P", "space_group": "Pnma", "share_of_atoms": 0.6, "formation_energy_eV_per_atom": -0.553, "structure_is_by_analogy": true}, {"formula": "MnP", "space_group": "Pnma", "share_of_atoms": 0.4, "formation_energy_eV_per_atom": -0.558, "structure_is_from": "the Materials Project"}], "energy_above_that_mixture_meV_per_atom": -30}, "measured": ["Measured on Mn3P2 (phase not stated): density 5.12 g/cm³ (291 K)."], "notes_on_the_results": {"notes": ["Through its 4 P, Mn1 shares edges with 4 Mn, and corners with 16 Mn (Mn–P–Mn 93 to 133°). Through its 5 P, Mn2 shares edges with 10 Mn, and corners with 10 Mn (Mn–P–Mn 130 to 156°).", "The Mn₂P in the mixture lies 18 meV per atom below a measured form, which is in space group P-62m (COD 1539073).", "Another structure of this formula, one built by analogy with a form of Mn₃As₂, in space group C2/m, lies 29 meV per atom above the crystal.", "Its electrons could fill whole bands, but these overlap the next by at least 1.33 eV."]}, "run_times": {"relaxation_and_ground_state": ["The learned potential PET-OMat, first guess at the structure, which DFT may not use (5 atoms): 12 s on 4 vCPUs (Intel Xeon).", "r²SCAN single point, 29 runs: from 8 s (5 atoms, 150 k-points, spin-polarised) to 31 s (5 atoms, 1,352 k-points, spin-polarised) on 4 vCPUs (Intel Xeon), summing to 8.0 min.", "r²SCAN single point, 8 runs (spin-polarised, light settings): from 7 s (10 atoms, 360 k-points) to 28 s (10 atoms, 288 k-points) on 16 vCPUs (Intel Xeon), summing to 1.9 min.", "r²SCAN relaxation, 5 runs (5 atoms, spin-polarised): from 25 s (576 k-points, 8 steps) to 36 s (486 k-points, 7 steps) on 4 vCPUs (Intel Xeon), summing to 2.6 min.", "r²SCAN relaxation, 6 runs (spin-polarised): from 11 s (10 atoms, 256 k-points, 3 steps) to 31 s (10 atoms, 288 k-points, 12 steps) on 16 vCPUs (Intel Xeon), summing to 1.9 min.", "r²SCAN single point with band energies (10 atoms, 588 k-points, bands at 162 k-points, spin-polarised): 23 s on 16 vCPUs (Intel Xeon).", "Together these used 1.8 vCPU-hours."]}}